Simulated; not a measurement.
{"formula": "VPd9Cu2", "space_group": "P4/mmm", "property": "magnetocrystalline anisotropy and orbital moments", "method": {"name": "r²SCAN with spin–orbit coupling, in the projected form, by second variation, summed by tetrahedra", "program": "dft", "known_error": "On 20 ferromagnetic metals in our tests, given their measured structures and orders, it had the measured easy direction for 16 and the anisotropy constant within a factor of two for 10, but another order can reverse its sign. r²SCAN has no unique form for spins that can tilt. On 60 random magnets with small cells, in the DFT code but with smearing, older PAW data and coarser k-meshes, the spin–orbit part in its multicollinear form, which we trust less, differed from the projected form's by a median of 21%, and had the other sign for 6. In the projected form, second variation came within 10% of self-consistent runs for 56 of the 58 of those that had both."}, "notes": ["In the calculated order, spins are opposed in all of the V–V pairs at 3.85 Å and in none at 5.44 Å. The real crystal's pattern can be another.", "The anisotropy is for 0 K, and includes the dipolar energy. We haven't tested the orbital moments against measurements.", "The remaining notes are on the crystal's structure and ground state.", "r²SCAN can give a metal moments that are too large, or that the real one lacks, and can choose the wrong order."], "values": {"anisotropy_constant_MJ_per_m3": 0.13, "anisotropy_energy_meV_per_magnetic_atom": 0.14, "easy_axis": "c", "direction_is_clear_of_the_k_point_error": true, "orbital_moments_μB": {"spins along c": {"V": 0.015}, "spins along a": {"V": 0.025}}}, "structure": {"cell": {"a": 3.85, "c": 11.563}, "sites": [["V", "1a", 0, 0, 0], ["Pd", "1c", 0.5, 0.5, 0], ["Pd", "2e", 0, 0.5, 0.5], ["Pd", "2h", 0.5, 0.5, 0.3327], ["Pd", "4i", 0, 0.5, 0.166], ["Cu", "2g", 0, 0, 0.3362]], "relaxed_in": "r²SCAN", "starting_structure": "a calculated one from the Alexandria database"}, "ground_state": {"method": "r²SCAN", "program": "dft", "energy_above_hull_meV_per_atom": 25, "magnetic_order": "antiferromagnetic"}, "notes_on_the_results": {"notes": ["Spin–orbit coupling is added to the collinear state by second variation. In r²SCAN the spin moments within atomic spheres are V ±1.63 μB.", "The easy axis is c. Spins at right angles to it, along a, cost 0.136 meV per magnetic atom more, so K = 0.127 MJ/m³, to within about 0.060 from the k-points and how they are summed.", "In meV per magnetic atom, the energy along a less that along c is made of +0.128 from spin–orbit coupling in second variation with smearing, +0.002 from removing the smearing and +0.006 from the dipolar fields between the atoms (without a sample's shape). Half the change in each element's spin–orbit energy is V +0.046, Pd +0.103, Cu −0.012. That splits what two elements cause together equally between them, and would add up to the first part if second order were exact.", "Orbital moments are means over a site's atoms, projected on orthogonalised (Löwdin) atomic orbitals, in second variation, and positive where parallel to the atom's spin.", "The dipolar part is summed over the spin density of the run without spin–orbit coupling. It leaves out each atom's field on itself, taking an atom to be all the points that lie nearest to it.", "In its projected form, r²SCAN sees the spin density only along the direction that is being tested, so a tilt of the spins away from that direction has no exchange field.", "The finest k-mesh has 1,024 points. The directions' energies are summed on it by tetrahedra, which have no smearing but converge more slowly with the k-mesh. The density, the spin and orbital moments and the elements' shares have a Gaussian smearing of 0.1 eV. The PAW data and the cutoff, of 495 eV, are the defaults of the DFT code."]}, "run_times": {"this_property": ["r²SCAN single point (24 atoms, 128 k-points, spin-polarised): 77 s on 8 vCPUs (Intel Xeon).", "NumPy and SciPy, dipolar sum over the spin density: 17 s on 8 vCPUs (Intel Xeon).", "r²SCAN single point with force-theorem magnetic anisotropy, continued from the converged state, 2 runs (24 atoms, 128 k-points, spin-polarised): 4.5 min and 13 min (1,024-point k-mesh for the non-self-consistent bands) on 8 vCPUs (Intel Xeon).", "Together these used 2.6 vCPU-hours."]}}